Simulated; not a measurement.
{"series": "Core levels of the products of the adsorption of compounds of Ga on bare RuAl(110)", "what_changes": "the ligands", "about": "These values are gathered from the members' own records, and the series may have further members that aren't given here. A pair of members is compared in the methods that have both. The methods disagree on it if two put it in opposite orders, each by more than any stated margin, and it's otherwise too close to tell if one is within that margin. Signs are counted likewise. A percentage is null where the mean size is within the margin. Agreement between methods doesn't show that they're right.", "quantities": [{"quantity": "Ga 2p3/2 binding energy from the Fermi level, in eV", "methods_and_checks": ["Plane-wave PAW DFT in VASP 6.6.1, as the difference of total energies with and without a core hole, corrected on a surface for the hole's periodic images. Each functional takes the same structure, which r²SCAN+rVV10 in our DFT code relaxed, mostly from a learned potential's proposal. Each element's binding energies are tied to one measured line, so the functionals' agreement on their size shows little, and it's their changes between members that test them. The runs have a frozen core, and on our test molecules r²SCAN's 2p shifts of Al, Si, P and S were on average 6 to 7% larger than all-electron PySCF's, by up to 0.6 eV, and some metals' were off by as large a share or more. A small shift whose initial- and final-state parts nearly cancel can be off by a larger one. A member with unlike atoms of an element gives the sort that its note names. Unless the quantity names an element, that atom can be of another element from one member to the next, as the one that binds comes first. Outside metals each face has its own zero, its vacuum level, so a change of binding energy between faces includes that of their potentials, and spectra wouldn't show it as it stands. Members can differ in their site and coverage, and their own records have the known errors."], "members": [{"member": "GaCl3", "note": "2p3/2 of Ga in ClGa, bonded to Cl, and to 2 Ru of the surface; its sort is unchecked against measurements", "r²SCAN": 1116.45, "RPBE": 1116.45, "PBEsol": 1116.43}, {"member": "GaMe3", "note": "2p3/2 of Ga in CH3Ga, bonded to C, and to 2 Ru of the surface; its sort is unchecked against measurements", "r²SCAN": 1116.14, "RPBE": 1116.16, "PBEsol": 1116.15}, {"member": "GaEt3", "note": "2p3/2 of Ga in C2H5Ga, bonded to C, and to 2 Ru and 2 Al of the surface; its sort is unchecked against measurements", "r²SCAN": 1115.96, "RPBE": 1116.0, "PBEsol": 1115.98}], "agreement": {"margin": 0.1, "all methods": {"on_each_member's_sign": {"agree": 3, "disagree": 0}, "on_each_pair's_order": {"agree": 3, "disagree": 0}}, "RPBE against r²SCAN": {"on_each_member's_sign": {"agree": 3, "disagree": 0}, "on_each_pair's_order": {"agree": 3, "disagree": 0}, "mean_difference": 0.02, "mean_absolute_difference_as_percent_of_the_mean_size": 0.0, "mean_absolute_difference_in_changes_between_members_as_percent_of_their_mean_size": 8.2}, "PBEsol against r²SCAN": {"on_each_member's_sign": {"agree": 3, "disagree": 0}, "on_each_pair's_order": {"agree": 3, "disagree": 0}, "mean_difference": 0.00333, "mean_absolute_difference_as_percent_of_the_mean_size": 0.0, "mean_absolute_difference_in_changes_between_members_as_percent_of_their_mean_size": 8.2}}}, {"quantity": "shift from the substrate's own line, of a surface atom that the species has changed, in eV", "methods_and_checks": ["Plane-wave PAW DFT in VASP 6.6.1, as the difference of total energies with and without a core hole, corrected on a surface for the hole's periodic images. Each functional takes the same structure, which r²SCAN+rVV10 in our DFT code relaxed, mostly from a learned potential's proposal. Each element's binding energies are tied to one measured line, so the functionals' agreement on their size shows little, and it's their changes between members that test them. The runs have a frozen core, and on our test molecules r²SCAN's 2p shifts of Al, Si, P and S were on average 6 to 7% larger than all-electron PySCF's, by up to 0.6 eV, and some metals' were off by as large a share or more. A small shift whose initial- and final-state parts nearly cancel can be off by a larger one. A member with unlike atoms of an element gives the sort that its note names. Unless the quantity names an element, that atom can be of another element from one member to the next, as the one that binds comes first. Outside metals each face has its own zero, its vacuum level, so a change of binding energy between faces includes that of their potentials, and spectra wouldn't show it as it stands. Members can differ in their site and coverage, and their own records have the known errors."], "members": [{"member": "GaCl3", "note": "3d5/2 of surface Ru bonded to 6 Al and 4 Ru, and to Ga of the species; its sort is unchecked against measurements", "r²SCAN": 0.01, "RPBE": 0.0, "PBEsol": 0.0}, {"member": "GaMe3", "note": "3d5/2 of surface Ru bonded to 6 Al and 4 Ru, and to C and Ga of the species; its sort is unchecked against measurements", "r²SCAN": 0.34, "RPBE": 0.3, "PBEsol": 0.3}, {"member": "GaEt3", "note": "3d5/2 of surface Ru bonded to H, 6 Al and 4 Ru, and to 2 C of the species; its sort is unchecked against measurements", "r²SCAN": 0.48, "RPBE": 0.45, "PBEsol": 0.45}], "agreement": {"margin": 0.1, "all methods": {"on_each_member's_sign": {"agree": 2, "disagree": 0, "too_close_to_tell": 1}, "on_each_pair's_order": {"agree": 3, "disagree": 0}}, "RPBE against r²SCAN": {"on_each_member's_sign": {"agree": 2, "disagree": 0, "too_close_to_tell": 1}, "on_each_pair's_order": {"agree": 3, "disagree": 0}, "mean_difference": -0.0267, "mean_absolute_difference_as_percent_of_the_mean_size": 9.6, "mean_absolute_difference_in_changes_between_members_as_percent_of_their_mean_size": 6.4}, "PBEsol against r²SCAN": {"on_each_member's_sign": {"agree": 2, "disagree": 0, "too_close_to_tell": 1}, "on_each_pair's_order": {"agree": 3, "disagree": 0}, "mean_difference": -0.0267, "mean_absolute_difference_as_percent_of_the_mean_size": 9.6, "mean_absolute_difference_in_changes_between_members_as_percent_of_their_mean_size": 6.4}}}, {"quantity": "shift of the named atom's line from the free molecule's, in eV", "methods_and_checks": ["Plane-wave PAW DFT in VASP 6.6.1, as the difference of total energies with and without a core hole, corrected on a surface for the hole's periodic images. Each functional takes the same structure, which r²SCAN+rVV10 in our DFT code relaxed, mostly from a learned potential's proposal. Each element's binding energies are tied to one measured line, so the functionals' agreement on their size shows little, and it's their changes between members that test them. The runs have a frozen core, and on our test molecules r²SCAN's 2p shifts of Al, Si, P and S were on average 6 to 7% larger than all-electron PySCF's, by up to 0.6 eV, and some metals' were off by as large a share or more. A small shift whose initial- and final-state parts nearly cancel can be off by a larger one. A member with unlike atoms of an element gives the sort that its note names. Unless the quantity names an element, that atom can be of another element from one member to the next, as the one that binds comes first. Outside metals each face has its own zero, its vacuum level, so a change of binding energy between faces includes that of their potentials, and spectra wouldn't show it as it stands. Members can differ in their site and coverage, and their own records have the known errors."], "members": [{"member": "GaMe3", "note": "2p3/2 of Ga in CH3Ga, bonded to C, and to 2 Ru of the surface; counted from free GaMe3's Ga bonded to 3 C; its sort is unchecked against measurements", "r²SCAN": -2.27, "RPBE": -2.27, "PBEsol": -2.13}, {"member": "GaEt3", "note": "2p3/2 of Ga in C2H5Ga, bonded to C, and to 2 Ru and 2 Al of the surface; counted from free GaEt3's Ga bonded to 3 C; its sort is unchecked against measurements", "r²SCAN": -2.05, "RPBE": -2.03, "PBEsol": -1.88}], "agreement": {"margin": 0.1, "all methods": {"on_each_member's_sign": {"agree": 2, "disagree": 0}, "on_each_pair's_order": {"agree": 1, "disagree": 0}}, "RPBE against r²SCAN": {"on_each_member's_sign": {"agree": 2, "disagree": 0}, "on_each_pair's_order": {"agree": 1, "disagree": 0}, "mean_difference": 0.01, "mean_absolute_difference_as_percent_of_the_mean_size": 0.5, "mean_absolute_difference_in_changes_between_members_as_percent_of_their_mean_size": 9.1}, "PBEsol against r²SCAN": {"on_each_member's_sign": {"agree": 2, "disagree": 0}, "on_each_pair's_order": {"agree": 1, "disagree": 0}, "mean_difference": 0.155, "mean_absolute_difference_as_percent_of_the_mean_size": 7.2, "mean_absolute_difference_in_changes_between_members_as_percent_of_their_mean_size": 13.6}}}, {"quantity": "C 1s binding energy from the Fermi level, in eV", "methods_and_checks": ["Plane-wave PAW DFT in VASP 6.6.1, as the difference of total energies with and without a core hole, corrected on a surface for the hole's periodic images. Each functional takes the same structure, which r²SCAN+rVV10 in our DFT code relaxed, mostly from a learned potential's proposal. Each element's binding energies are tied to one measured line, so the functionals' agreement on their size shows little, and it's their changes between members that test them. The runs have a frozen core, and on our test molecules r²SCAN's 2p shifts of Al, Si, P and S were on average 6 to 7% larger than all-electron PySCF's, by up to 0.6 eV, and some metals' were off by as large a share or more. A small shift whose initial- and final-state parts nearly cancel can be off by a larger one. A member with unlike atoms of an element gives the sort that its note names. Unless the quantity names an element, that atom can be of another element from one member to the next, as the one that binds comes first. Outside metals each face has its own zero, its vacuum level, so a change of binding energy between faces includes that of their potentials, and spectra wouldn't show it as it stands. Members can differ in their site and coverage, and their own records have the known errors."], "members": [{"member": "GaMe3", "note": "1s of C in CH3, bonded to 3 H, and to Al and 2 Ru of the surface; its sort is unchecked against measurements", "r²SCAN": 284.18, "RPBE": 284.22, "PBEsol": 284.27}, {"member": "GaEt3", "note": "1s of C in C2H5, bonded to 2 H and C, and to 2 Ru of the surface; its sort is unchecked against measurements", "r²SCAN": 284.78, "RPBE": 284.81, "PBEsol": 284.9}], "agreement": {"margin": 0.1, "all methods": {"on_each_member's_sign": {"agree": 2, "disagree": 0}, "on_each_pair's_order": {"agree": 1, "disagree": 0}}, "RPBE against r²SCAN": {"on_each_member's_sign": {"agree": 2, "disagree": 0}, "on_each_pair's_order": {"agree": 1, "disagree": 0}, "mean_difference": 0.035, "mean_absolute_difference_as_percent_of_the_mean_size": 0.0, "mean_absolute_difference_in_changes_between_members_as_percent_of_their_mean_size": 1.7}, "PBEsol against r²SCAN": {"on_each_member's_sign": {"agree": 2, "disagree": 0}, "on_each_pair's_order": {"agree": 1, "disagree": 0}, "mean_difference": 0.105, "mean_absolute_difference_as_percent_of_the_mean_size": 0.0, "mean_absolute_difference_in_changes_between_members_as_percent_of_their_mean_size": 5.0}}}]}